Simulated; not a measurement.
{"formula": "MnCr2TeO8", "space_group": "Cmmm", "property": "magnetocrystalline anisotropy and orbital moments", "method": {"name": "r²SCAN with spin–orbit coupling, in the projected form, by second variation", "program": "dft", "known_error": "On insulators with first-row d³ or high-spin d⁵ ions in our tests, it missed the measured anisotropy by up to 0.35 meV per magnetic atom. On eight of those in the DFT code, second variation missed by up to 0.13 meV, which was half of that crystal's measured value, and gave the wrong sign for one with a tiny anisotropy. r²SCAN has no unique form for spins that can tilt. On 60 random magnets with small cells, in the DFT code but with older PAW data and coarser k-meshes, the spin–orbit part in its multicollinear form, which we trust less, differed from the projected form's by a median of 21%, and had the other sign for 6. In the projected form, second variation came within 10% of self-consistent runs for 56 of the 58 of those that had both."}, "notes": ["These values belong to the calculated collinear order, which may well not be the real one, and another order would have others.", "Spin–orbit coupling is added to the collinear state by second variation. In r²SCAN the spin moments within atomic spheres are Mn ±2.42, Cr ±2.30 μB. This calculation leaves out the U, so its moments and gap differ from the ground state's. The magnetic atoms are taken to be those of Mn and Cr. Without spin–orbit coupling, and on a rough k-mesh, the gap is about 0.3 eV.", "The anisotropy is for 0 K, and includes the dipolar energy. We haven't tested the orbital moments against measurements.", "The remaining notes are on the crystal's structure and ground state.", "In our tests on oxides, the gap in r²SCAN with a U missed measured ones by 0.5 eV on average, and was about as often too wide as too narrow.", "r²SCAN+U can choose the wrong magnetic order, or give one to a crystal that really has none."], "caution": "The crystal's structure or ground state is in some doubt; see the notes after the results.", "values": {"anisotropy_constant_MJ_per_m3": 0.22, "anisotropy_energy_meV_per_magnetic_atom": 0.056, "easy_axis": "b", "hard_axis": "a", "direction_is_clear_of_the_known_error": false, "orbital_moments_μB": {"spins along b": {"Mn": -0.014, "Cr": -0.025}, "spins along c": {"Mn": -0.005, "Cr": -0.029}}}, "structure": {"cell": {"a": 6.288, "b": 6.47, "c": 5.986}, "sites": [["Mn", "2a", 0, 0, 0], ["Cr", "4l", 0, 0.5, 0.2406], ["Te", "2d", 0, 0, 0.5], ["O", "4g", 0.2971, 0, 0], ["O", "4h", 0.302, 0, 0.5], ["O", "8n", 0, 0.1908, 0.2499]], "relaxed_in": "r²SCAN+U (U = 1.7 eV on Mn and 1 eV on Cr)", "starting_structure": "a calculated one from the Alexandria database"}, "ground_state": {"method": "r²SCAN+U", "program": "dft", "energy_above_hull_meV_per_atom": 36, "magnetic_order": "antiferromagnetic"}, "notes_on_the_results": {"notes": ["In the calculated order, spins are parallel out to 3.11 Å, and opposed in all of the Cr–Mn pairs at 3.46 Å and in none at 3.54 Å. The real crystal's pattern can be another.", "The easiest direction comes out as b. Spins along c cost 0.056 meV per magnetic atom more, and along a, the hardest, 0.134. The barrier between the first two is K = 0.223 MJ/m³, to within about 0.001 from the k-points and their smearing. In our tests on insulators semilocal functionals have missed by as much as this K, so which direction is easiest is in some doubt.", "In meV per magnetic atom, the energy along c less that along b is made of +0.069 from spin–orbit coupling in second variation and −0.013 from the dipolar fields between the atoms (without a sample's shape). Half the change in each element's spin–orbit energy is Mn +0.054, Cr −0.003, Te +0.013, O +0.005. That splits what two elements cause together equally between them, and would add up to the first part if second order were exact.", "Orbital moments are means over a site's atoms, projected on orthogonalised (Löwdin) atomic orbitals, in second variation, and positive where parallel to the atom's spin.", "The dipolar part is summed over the spin density of the run without spin–orbit coupling. It leaves out each atom's field on itself, taking an atom to be all the points that lie nearest to it. With touching spheres as the atoms, it would be −0.007 meV per magnetic atom, in place of −0.013.", "In its projected form, r²SCAN sees the spin density only along the direction that is being tested, so a tilt of the spins away from that direction has no exchange field.", "The finest k-mesh has 432 points, with a smearing of 0.05 eV. The directions are compared by their free energies at that smearing. The PAW data and the cutoff, of 594 eV, are the defaults of the DFT code.", "The remaining notes are on the crystal's structure and ground state.", "In rougher runs, whose k-points may differ, another magnetic order lies only 1.5 meV per Mn or Cr atom above the one that is given, and has a gap in r²SCAN+U that is about 0.3 eV wider."]}, "run_times": {"this_property": ["r²SCAN single point (24 atoms, 54 k-points, spin-polarised): 17 s on 4 vCPUs (Intel Xeon).", "NumPy and SciPy, dipolar sum over the spin density: 9 s on 4 vCPUs (Intel Xeon).", "r²SCAN single point with force-theorem magnetic anisotropy, continued from the converged state (24 atoms, 54 k-points, 432-point k-mesh for the non-self-consistent bands, spin-polarised): 3.4 min on 4 vCPUs (Intel Xeon).", "Together these used 15 vCPU-minutes."]}}